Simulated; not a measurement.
{"formula": "NaNdS2", "space_group": "R-3m", "property": "infrared spectrum", "method": {"name": "r²SCAN, from the harmonic vibrations at Γ and the Born charges", "program": "our DFT code", "known_error": "In our tests of r²SCAN on 200 measured infrared and Raman lines of 41 crystals, half of the frequencies were within 1.6% and nine in ten within 7%, soft ones worst, but no intensity was compared with a measurement; none of those tests used our PAW files with 4f in the core."}, "notes": ["By symmetry, the optical modes are A1g + Eg, seen in Raman spectra alone; and 2A2u + 2Eu, seen in infrared spectra alone.", "Only a few kinds of bond are examined in naming a mode's motion, so it may also stretch others.", "The lines are at their harmonic, transverse frequencies. Stability away from Γ wasn't calculated. Intensities are areas, averaged over directions and for a mole of the formula as it's written. A relative one has the largest as 100, and is null where symmetry forbids the line. Brackets give the direction of the field that is absorbed. Only the main shares of the kinetic energy are given.", "The remaining notes are on the crystal's structure and ground state.", "Nd is calculated as trivalent, with its 4f electrons held in the core, so their moment and levels are left out. Its PAW file is pslibrary's, regenerated with an added f projector that was set by agreement with VASP.", "The gap in r²SCAN is usually too narrow, but the 4f levels that are left out, above all Pr's and Tb's, can really lie inside a wide gap, and make the real one narrower still."], "caution": "The crystal's structure or ground state is in some doubt; see the notes after the results.", "values": {"infrared_active_lines": 4, "strongest_line_cm-1": 174, "its_intensity_km_per_mol": 1289, "total_intensity_km_per_mol": 1658, "highest_polar_longitudinal_frequency_cm-1": 305, "lines": [{"frequency_cm-1": 114, "symmetry": "Eu (⊥ c)", "relative_intensity": 0, "raman_active": false, "kinetic_energy": "Na 77%, Nd 21%"}, {"frequency_cm-1": 170, "symmetry": "A2u (∥ c)", "relative_intensity": 18, "raman_active": false, "kinetic_energy": "Na 81%, S 18%", "motion": "stretches Na–S"}, {"frequency_cm-1": 174, "symmetry": "Eu (⊥ c)", "relative_intensity": 100, "raman_active": false, "kinetic_energy": "S 70%, Nd 17%", "motion": "stretches Nd–S and Na–S"}, {"frequency_cm-1": 211, "symmetry": "Eg", "relative_intensity": null, "raman_active": true, "kinetic_energy": "S 100%", "motion": "stretches Nd–S"}, {"frequency_cm-1": 230, "symmetry": "A2u (∥ c)", "relative_intensity": 10, "raman_active": false, "kinetic_energy": "S 54%, Nd 37%", "motion": "stretches Nd–S"}, {"frequency_cm-1": 264, "symmetry": "A1g", "relative_intensity": null, "raman_active": true, "kinetic_energy": "S 100%"}]}, "structure": {"cell": {"a": 4.123, "c": 19.941}, "sites": [["Na", "3a", 0, 0, 0], ["Nd", "3b", 0, 0, 0.5], ["S", "6c", 0, 0, 0.2452]], "relaxed_in": "r²SCAN", "starting_structure": "a calculated one from the Materials Project"}, "ground_state": {"method": "r²SCAN", "program": "our DFT code", "energy_above_hull_meV_per_atom": 0, "magnetic_order_without_4f_moments": "none"}, "notes_on_the_results": {"notes": ["The Born charges, as means over directions and each element's atoms, are 1.25 for Na, 3.70 for Nd and −2.48 for S. A line's dipole needn't follow from the mean Born charges, since their principal values run from 2.20 to 4.45 for Nd and from −2.77 to −1.89 for S.", "The remaining notes are on the crystal's structure and ground state.", "Only estimates put some other structures of this formula higher, so one may still be lower. They rest partly on a stored DFT result in VASP's r²SCAN, shifted by a fit to the scale of our DFT code's r²SCAN, and partly on a structure that a learned potential relaxed, and DFT didn't."]}, "run_times": {"this_property": ["Our DFT code, r²SCAN DFPT Γ-point phonons, permittivity and Born charges with their ground state (4 atoms, 108 k-points, 256-point k-mesh for the field's response in a reduced basis, 400-point k-mesh for the sum of the electric susceptibility): 1.7 min on 4 vCPUs (AMD EPYC)."]}}